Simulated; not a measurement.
{"formula": "VRh2Cu", "space_group": "Pmmn", "property": "relaxed structure and formation energy", "method": {"name": "r²SCAN", "program": "dft", "known_error": "On alloys and other crystals with few anions or none in our tests, it missed measured formation enthalpies by 0.05 eV per atom and volumes by 1.5% on average. Its competing phases and elements may have used any of our builds. Put on one zero, their energies agreed within 0.13 meV per atom in nine of ten, but about one magnetic run in fifty ended in another state."}, "notes": ["A learned potential took the relaxation's first steps, and DFT finished it. No distortion of lower symmetry was looked for, except any that an order of spins or orbitals brings, so the crystal may be unstable against one.", "The hull is built from a list of measured and predicted phases of these elements, in the same method. Most of those were relaxed by a learned potential and then loosely by DFT, which in a few left the potential's cell as it was.", "In our tests the cohesive energies of 22 transition metals missed by 0.4 eV per atom on average, and a compound carries its elements' errors in proportion.", "The states at the Fermi level are averaged over about 0.1 eV.", "The formation energy is relative to bcc V, fcc Rh and fcc Cu."], "structure": {"origin_choice": 2, "cell": {"a": 4.221, "b": 5.64, "c": 4.346}, "sites": [["V", "2a", 0.25, 0.25, 0.1991], ["Rh", "4e", 0.25, 0.0013, 0.7074], ["Cu", "2b", 0.25, 0.75, 0.1988]], "relaxed_in": "r²SCAN", "before_relaxation": {"source": "a calculated one from the Alexandria database", "space_group": "Pmmn", "origin_choice": 2, "cell": {"a": 4.271, "b": 5.652, "c": 4.43}, "sites": [["V", "2a", 0.25, 0.25, 0.1889], ["Rh", "4e", 0.25, 0.0016, 0.7022], ["Cu", "2b", 0.25, 0.75, 0.1927]]}}, "values": {"formation_energy_eV_per_atom": -0.333, "energy_above_hull_meV_per_atom": 0, "cohesive_energy_eV_per_atom": 5.2, "band_gap_eV": 0.0, "states_at_fermi_level_per_eV_per_atom": 0.52, "unenhanced_sommerfeld_coefficient_mJ_per_K2_per_mol_of_atoms": 1.23, "density_g_per_cm3": 10.28, "volume_Å3_per_atom": 12.93, "magnetic_order": "none", "dimensions_of_bonding": 3, "is_polar": false, "nearest_neighbours_Å": {"Rh–Cu": 2.56, "V–Rh": 2.56}, "neighbours": {"V": "8 Rh (2 at 2.56, 4 at 2.57 and 2 at 2.62 Å) and 4 Cu (2 at 2.73 and 2 at 2.82 Å) [anticuboctahedron]", "Rh": "4 V (1 at 2.56, 2 at 2.57 and 1 at 2.62 Å), 4 Cu (1 at 2.56, 2 at 2.57 and 1 at 2.63 Å) and 4 Rh (2 at 2.78, 1 at 2.81 and 1 at 2.83 Å) [anticuboctahedron]", "Cu": "8 Rh (2 at 2.56, 4 at 2.57 and 2 at 2.63 Å) and 4 V (2 at 2.73 and 2 at 2.82 Å) [anticuboctahedron]"}, "shortest_distances_of_other_pairs_Å": {"Cu–Cu": 3.92, "V–V": 3.92}, "lowest_mixture_of_other_formulas": [{"formula": "VRh3", "space_group": "P6_3/mmc", "share_of_atoms": 0.5, "formation_energy_eV_per_atom": -0.424, "structure_is_from": "the Materials Project"}, {"formula": "VRh", "space_group": "Cmmm", "share_of_atoms": 0.25, "formation_energy_eV_per_atom": -0.442, "structure_is_from": "the Materials Project"}, {"formula": "Cu", "share_of_atoms": 0.25}], "energy_above_that_mixture_meV_per_atom": -11}, "notes_on_the_results": {"notes": ["The VRh₃ in the mixture lies 9 meV per atom below a measured form, which is in space group Pm-3m (COD 1523066).", "Another structure of this formula, one from the Materials Project in space group Fm-3m, lies 6 meV per atom above the crystal.", "The relaxed crystal is itself among the listed phases, one from Alexandria.", "No lower state came from starting with parallel or opposed spins."]}, "run_times": {"relaxation_and_ground_state": ["The learned potential PET-OMat, first guess at the structure, which DFT may not use (8 atoms): 9 s on 4 vCPUs (AMD EPYC).", "r²SCAN single point, 9 runs (8 atoms): from 11 s (480 k-points, light settings) to 37 s (420 k-points, spin-polarised, light settings) on 4 vCPUs (AMD EPYC), summing to 2.7 min.", "r²SCAN single point, 4 runs (16 atoms, spin-polarised, light settings): from 12 s (210 k-points) to 20 s (240 k-points) on 16 vCPUs (AMD EPYC), summing to 66 s.", "r²SCAN relaxation (8 atoms, 360 k-points, 6 steps): 10 s on 16 vCPUs (AMD EPYC).", "r²SCAN single point with band energies (8 atoms, 420 k-points, bands at 354 k-points): 10 s on 16 vCPUs (AMD EPYC).", "Together these used 34 vCPU-minutes."]}}